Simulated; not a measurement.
{"formula": "LaAu4Zn6", "space_group": "P-6m2", "property": "electric field gradients and quadrupole couplings", "method": {"name": "r²SCAN", "program": "dft", "known_error": "In our tests on 74 crystals, 83 quadrupole couplings of various elements lay typically 10% from the measured ones, and within 25% four times in five, though small ones can be far off."}, "notes": ["Spin–orbit coupling is left out, which can move the gradients at and beside Au. In our tests it moved some heavy elements' by next to nothing, and Bi's in Bi₂Se₃ by over half."], "caution": "Some of these results are doubtful; see the notes after them.", "values": {"sites": null}, "structure": {"cell": {"a": 7.326, "c": 4.256}, "sites": [["La", "1a", 0, 0, 0], ["Au", "1c", "1/3", "2/3", 0], ["Au", "3k", 0.8021, 0.1979, 0.5], ["Zn", "3j", 0.5391, 0.4609, 0], ["Zn", "3k", 0.208, 0.792, 0.5]], "relaxed_in": "r²SCAN", "starting_structure": "a calculated one from the Alexandria database"}, "ground_state": {"method": "r²SCAN", "program": "dft", "energy_above_hull_meV_per_atom": 10, "magnetic_order": "none"}, "notes_on_the_results": {"notes": ["The gradients are for atoms at rest. Vzz is the tensor's principal value of largest size, in 10²¹ V/m², and η its asymmetry. C_Q is the size of eQVzz/h, for ¹⁹⁷Au, which has spin 3/2 and Q = +547 mb (Stone, IAEA, INDC(NDS)-0833, 2021). A site's number counts its element's sites in the structure's order. None is given as a value, since a gradient at Au didn't settle.", "At Au1, Vzz = −15.5 along c and η = 0, so ¹⁹⁷Au has C_Q = 205 MHz and its NQR line at 102 MHz.", "The gradient at Au2 didn't settle, since its Vzz of about −0.81 changes by 0.36 on a coarser mesh of k-points.", "By Löwdin's projections, Au1's d orbitals hold 9.76 electrons, and dxy + dx²−y² − (dxz + dyz)/2 − dz² is +0.01, with z along the axis of Vzz. These counts move charge from anions to cations, so they compare only between sites with like neighbours, and to about 0.03 electron. A positive imbalance makes Vzz more positive, but uneven p orbitals, which aren't counted, often outweigh it.", "Vzz at other sites: La −7.68, Zn1 −0.99, Zn2 −2.97.", "At another element's site that isn't called unsure, a coarser mesh of k-points may change the gradient by up to a quarter, or by 0.04 × 10²¹ V/m² where it is small."]}, "run_times": {"this_property": ["r²SCAN single point with electric field gradients (11 atoms, 1,215 k-points, 800 eV cutoff): 71 s on 16 vCPUs (AMD EPYC).", "r²SCAN single point with electric field gradients (11 atoms, 588 k-points, 800 eV cutoff): 2.6 min on 4 vCPUs (AMD EPYC).", "r²SCAN single point (11 atoms, 588 k-points): 52 s on 4 vCPUs (AMD EPYC).", "Together these used 33 vCPU-minutes."]}}